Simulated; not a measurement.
{"formula": "ZnSnN2", "space_group": "I-42d", "property": "point defect", "of": {"defect": "interstitial H"}, "method": {"name": "r²SCAN supercell at one k-point, searched from several starting structures in PBEsol, corrected for its size, and set against HSE06's band edges", "program": "VASP 6.6.1, with our DFT code for the band edges and the permittivity, and pydefect 0.10.1 for the correction", "known_error": "Hydrogen's levels were 0.07 eV from measured ones on average in eight semiconductors; formation energies were 0.5 eV off for Schottky and Frenkel pairs, nearly all in halides, and a like calculation of neutral oxygen vacancies was 0.8 eV off."}, "notes": ["Only its likeliest places were calculated, so a lower one may have been missed. Only the nearest neighbours are listed, so longer bonds may be left out."], "caution": "Some of these results are doubtful; see the notes after them.", "structure": {"cell": {"a": 4.745, "c": 9.575}, "sites": [["Zn", "4a", 0, 0, 0], ["Sn", "4b", 0, 0, 0.5], ["N", "8d", 0.2468, 0.25, 0.125]], "relaxed_in": "r²SCAN", "starting_structure": "a calculated one from the Open Quantum Materials Database"}, "values": {"host_band_gap_eV": 1.17, "stable_charges": [1, 0], "transition_levels": [{"charges": "+1/0", "above_valence_band_eV": 1.17, "below_conduction_band_eV": 0.01, "kind": "shallow donor"}], "formation_energy_with_fermi_level_at_valence_band_top_eV": {"+1": -0.46, "0": 0.71}, "formation_energy_with_fermi_level_in_mid_gap_eV": 0.13, "growth_for_these_energies": {"favours_the_defect": "most", "chemical_potentials_from_elements_at_0_K_eV": {"H": -0.71}, "in_equilibrium_with": ["H₂ gas at 1000 K and 1 bar"]}}, "ground_state": {"method": "r²SCAN", "program": "our DFT code", "energy_above_hull_meV_per_atom": 8, "magnetic_order": "none"}, "notes_on_the_results": {"notes": ["Charges from +1 to −1 were calculated, in a supercell of 64 atoms whose images lie 9.5 Å apart. There, at one mean-value k-point, away from Γ, VASP relaxed ten defect structures with PBEsol, and then, with r²SCAN, the best at each charge that the defect held. A relaxation stops, often at its first step in the second functional, once it is predicted to gain under 4 meV more in the first or 8 meV in the second, and that gain is counted. One that runs out of steps may have up to 50 meV left. The size correction (after Kumagai and Oba) uses a static permittivity of 12.5 to 12.8 by axis, from our DFT code's perturbation theory with r²SCAN. That functional gives this crystal a direct gap of only 0.39 eV, so the permittivity is a rough one, from a coarse k-mesh that avoids the points of high symmetry.", "Aligned by the mean electrostatic potential, HSE06's valence-band top lies 0.58 eV below r²SCAN's, and its conduction-band bottom 0.19 eV above r²SCAN's, whose gap is 0.41 eV with the supercell's settings. These values leave out spin–orbit coupling, which hardly changes the ground state's gap. Unless it is said below, a deep level stays put while those edges move, so its depth changes by that edge's shift.", "The level (+1/0) is shallow: no deeper state of its electron was found by a search that began in PBEsol, and a hydrogen-like model with a calculated band mass of 0.087 free-electron masses binds it by under 0.01 eV.", "At a charge of +1, it has 1 N at 1.02 Å.", "With the Fermi level at the valence-band top, the formation energy is 4.34 eV at a charge of −1. By these runs that charge is never stable, and in a larger cell the defect may not keep it.", "H₂ is taken as no richer than at 1000 K and 1 bar, and all else is at 0 K. With the Fermi level less than 0.46 eV above the valence-band top its energy is below zero, so it would form until it had pushed the Fermi level back.", "The remaining notes are on the crystal's structure and ground state.", "The crystal lies 8 meV per atom above another structure of this formula, one from the Materials Project in space group Pna2_1.", "In r²SCAN, a gap as narrow as this crystal's is often half the real one, or less."]}, "run_times": {"this_property": ["Our DFT code, r²SCAN single point (8 atoms, 75 k-points): 5 s on 4 vCPUs (AMD EPYC).", "Our DFT code, HSE06 single point (8 atoms, 147 k-points): 7.5 min on 16 vCPUs (AMD EPYC).", "Our DFT code, r²SCAN single point with band energies (8 atoms, 6×6×6 k-mesh, bands at 4 k-points): 9 s on 4 vCPUs (AMD EPYC).", "Our DFT code, r²SCAN DFPT permittivity and Born charges with their ground state (8 atoms, 75 k-points): 3.1 min on 4 vCPUs (AMD EPYC).", "Our DFT code, r²SCAN DFPT Γ-point phonons with their ground state (8 atoms, 75 k-points): 10 min on 4 vCPUs (AMD EPYC).", "pydefect, finite-size charge corrections, 10 runs: 2 to 3 s each on 4 vCPUs, summing to 22 s.", "Its runs, timed or not, include those on the perfect crystal, and any on an element, but not those behind its hull of competing phases."]}}